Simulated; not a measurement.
{"property": "adsorption energy beyond DFT", "adsorbate": "pyridine", "adsorbate_name": "pyridine", "adsorbate_formula": "C5H5N", "surface": "bare Ru(0001)", "series": ["Adsorption of aromatic rings on bare Ru(0001), changing the ring", "Adsorption of pyridine on the close-packed faces of bare metals, changing the metal", "Adsorption of pyridine on the metals, nitrides and oxides that meet in selective deposition, changing the surface", "Adsorption of pyridine on Ru(0001), changing how the surface is ended"], "definition": "The energy of the slab with one adsorbate, less those of the relaxed clean slab and the free adsorbate, so that a negative one means binding. It has no zero-point, thermal or spin–orbit term.", "slab": "The slab was cut from the bulk crystal, with 4 atomic layers. The lowest 2 are held at the bulk's places. Its cell has 64 Ru, and one adsorbate on one side, which is 0.99 per nm².", "structures": "A value beyond DFT is from single points on r²SCAN+rVV10's lattice and structures, and not at its own minimum. The structure with the adsorbate is the lowest found in which it stays whole, from poses that learned potentials proposed. Its N is bonded to 1 Ru of the surface; 4 of its C are each bonded to 1 Ru of the surface.", "methods": {"RPA": "Exact exchange and the RPA's correlation on PBEsol's orbitals, with PAW, cutoffs of 570 eV for the orbitals and 200 eV for the response, and the DFT code's own corrections for that cutoff and for the mesh. It takes the whole slab, without spin, in a cell 22 Å high, with a shifted 2×2 mesh, and the free adsorbate in a box. The slab has Fermi–Dirac smearing of 0.1 eV.", "the functionals": "Plane-wave PAW DFT, with a dipole correction and Gaussian smearing of 0.2 eV, extrapolated to none. r²SCAN+rVV10 relaxed the slabs at a cutoff of 570 eV with a shifted 2×2 mesh, and their energies are single points with a shifted 3×3 mesh. rev-vdW-DF2 and vdW-DF2 each relaxed the lowest structure and its references again, with no search of its own (so a looser form may be lower in it) and with the slab scaled to its own lattice, at 510 eV (570 for vdW-DF2). The free adsorbate is in a box, at Γ with 0.01 eV of smearing, relaxed from a conformer that the learned potential OrbMol chose. The DFT code's cutoffs are the middle of a smooth edge, and its single points have its search for lower electronic states. The slab's runs have no spin."}, "known_errors": {"beyond DFT": "Against 16 measured energies of NH₃ and small organic molecules on Cu, Ag, Au and Pt, RPA erred by 0.12 eV (18%) on average, and missed our marks for changes between like cases; r²SCAN+rVV10 erred by 0.22 eV (31%) in the same cases. In tests of convergence alone, a finer mesh or a higher response cutoff moved the RPA by 0.01 eV (1%) on average.", "the functionals": "Against 16 measured energies of NH₃ and small organic molecules on Cu, Ag, Au and Pt, r²SCAN+rVV10 failed our check. It missed them by 0.22 eV on average (31% of their mean), always binding too strongly, and changes between like cases by 0.22 eV (42%). The other methods' errors in the energies were 11% in rev-vdW-DF2, 34% in vdW-DF2 and 55% in RPBE (4 cases). Against the RPA on its own structures, on Cu, Ru, Mo and TiN, r²SCAN+rVV10 bound molecules more strongly by 0.42 eV on average (44%, in 38 cases), and atoms and radicals by 0.45 eV (12%, in 17). rev-vdW-DF2 did so by 21% and 13%. In 70 random cases, two searches that were at least as thorough as this one differed by over 0.05 eV in five (by up to 1.2 eV, or about 50%), and in a sixth only one of them found a minimum with the molecule whole. So a lower structure is missed in a few per cent or more. In 25 cases, 1.3 to 2 times the area moved the energy by 0.02 eV on average (1%), and 0.19 at most. On ten metallic faces two more held layers moved CO's and O's energies by 0.06 eV on average (2%), and by 0.13 at most."}, "adsorption_energy_eV": {"RPA": -2.2, "r²SCAN+rVV10": -2.79, "rev-vdW-DF2": -2.45, "vdW-DF2": -0.81}, "agreement": "All the methods agree on the sign.", "structure": {"about": "In Å, from the slab's nearest atom, with z along the outward normal.", "cell_ang": [[10.788, 0.0, 0.0], [-5.394, 9.343, 0.0], [0.0, 0.0, 27.0]], "adsorbate": ["C 2.67 1.61 2.10", "C 1.41 2.31 2.20", "C 0.22 1.53 2.05", "N 0.21 0.14 2.07", "C 1.43 -0.50 2.06", "C 2.69 0.18 2.18", "H 3.57 2.15 2.38", "H 1.36 3.30 2.62", "H -0.74 1.99 2.29", "H 1.38 -1.57 2.31", "H 3.54 -0.33 2.61"], "nearest_atoms_of_the_slab": ["Ru 0.00 0.00 0.00", "Ru 1.39 2.40 0.05", "Ru 2.76 0.00 0.03", "Ru -1.34 2.38 -0.01", "Ru 4.12 2.38 0.00", "Ru 1.38 -2.36 -0.01", "Ru 5.46 0.01 -0.03", "Ru 0.03 4.73 -0.03", "Ru 2.74 4.73 -0.03", "Ru 4.11 -2.33 -0.03", "Ru -2.70 0.02 -0.03", "Ru -1.34 -2.33 -0.03"]}, "run_times": ["the RPA on PBEsol's orbitals, in the DFT code (75 atoms): 175 s on one H100.", "the RPA on PBEsol's orbitals, in the DFT code (64 atoms): 150 s on one H200.", "the RPA on PBEsol's orbitals, for the free adsorbate, in the DFT code (11 atoms): 29 s on one H200."]}